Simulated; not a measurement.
{"material": "amorphous SiO₂/largely crystalline HfO₂ with an oxide layer of 50% Ga and 50% Po", "family": "dipole layers between amorphous silica and largely crystalline hafnia", "design": {"dopant": "Ga", "codopant": "Po", "share": 50}, "added_cations_1e14_per_cm2": {"Ga": 3.63, "Po": 3.63}, "method": "Learned potentials made this structure. NEP89 quenched the two films, and PET-MAD relaxed them, and then, with every mass set to 25 u, melted the middle of the stack at 5000 K, held it at 3200 K for 4.5 ps, cooled it to 1400 K in 9 ps and then to 100 K, and relaxed it. r²SCAN at 500 eV (PAW, Γ point, dipole correction) then relaxed it for up to 12 steps, towards 0.12 eV/Å. Atoms tagged 0 stayed where the potentials put them, and those tagged 2 moved as one body. The undoped stacks' and crystalline oxides' values were calculated beforehand in the DFT code, with the same PAW files. A threshold shift is the vacuum step of a blank, which is the same stack with a layer of HfO₂, less this stack's.", "check_against_measurements": "This method missed its check: for six elements, differences between mean shifts were 0.32 V off, where 0.25 was allowed and predicting no change gives 0.44. That supports a large change's direction, and not its size. The other quantities are unchecked. No measured shift was compared for Ga. No measured shift was compared for Po.", "limits": "There is no silicon channel, gate metal or fixed charge, and the layer was put at the interface by hand. The potentials have no explicit long-range electrostatics. PET-MAD's energies favour large dipoles more than r²SCAN's do, so it probably exaggerates differences between layers. The slab's free faces can set its gap. The melt's height is fixed by an assumed volume for each oxide, which the added thickness mostly repeats.", "note": "This is one small glass. Its step scatters from glass to glass by 0.6 to 1.2 V, depending on the layer, so only the mean of many is a prediction. A state's shares are as the DFT code divides it among the atoms, and another division would give other shares.", "zero_of_the_shifts": "The blank only adds HfO₂ to HfO₂, which should shift nothing, yet its vacuum step lies 0.26 ± 0.05 V from that of the stack with no layer, for an unknown cause. So the zero of these shifts is unsure by about that much, and those from the blank were mostly more negative than the measured ones.", "threshold_shift_of_all_cells_V": {"mean": -0.516, "standard_error": 0.066, "cells": 127, "mean_from_the_stack_with_no_layer": -0.252}, "r2SCAN": {"vacuum_step_hafnia_less_silica_eV": -2.862, "slab_gap_eV": 2.342, "highest_filled_state_shares": {"O": 0.95, "Si": 0.03, "Hf": 0.0, "Po": 0.0, "Ga": 0.01}, "lowest_empty_state_shares": {"O": 0.46, "Si": 0.01, "Hf": 0.05, "Po": 0.46, "Ga": 0.02}, "threshold_shift_V": 1.172, "largest_force_left_eV_per_angstrom": 0.076, "dopants": {"Ga": {"effective_coordination_number": 3.84, "oxygen_bond_angstrom": 1.848, "share_of_its_oxygens_on_Si": 0.53, "share_of_its_oxygens_on_Hf": 0.53}, "Po": {"effective_coordination_number": 3.6, "oxygen_bond_angstrom": 2.057, "share_of_its_oxygens_on_Si": 0.12, "share_of_its_oxygens_on_Hf": 0.88}}, "Si_O_Si_bridges": 42, "oxygens_on_one_Si": 13, "O_O_bonds": 0}, "structure_from_the_learned_potentials": {"cell_angstrom": [10.5, 10.5, 29.0], "elements": "O O O O O O O O O Si O O Si Si O Si Si Si O O O O O O O Si O O O O O Si O O O O O O O O O O Si Si Si O Si O O O Si O O O Si Si O O Si Si Si O Si O Si Si O O Si O Si Si O Hf O O O O O O O Hf Hf O O O Hf Hf O Hf O O O Hf Hf O Hf O O O Hf O O O O O O Hf O O O O Hf O O Hf O Hf Hf O O O O Hf O Hf O O O O O Hf O Hf Hf O Hf Hf O Hf O Hf O O Po Ga O Po O O Ga O O O Ga O O Po O O Po O O O Ga O", "tags": "1001000100101011101011011101100011011110001100100000001011101111101100002221211212211121211222111111121212112122211111221221121112222212212221221111111111111111111111", "positions_angstrom": [[2.171, 2.037, 10.311], [7.977, 2.748, 6.797], [0.426, 9.484, 7.379], [3.036, 9.648, 12.467], [2.584, 2.646, 5.669], [4.185, 0.449, 6.13], [9.515, 9.741, 5.192], [1.461, 5.629, 9.695], [2.039, 4.202, 7.696], [7.746, 1.691, 7.992], [0.6, 9.472, 12.338], [6.371, 1.012, 7.536], [2.664, 0.817, 9.402], [0.568, 9.525, 5.753], [8.958, 3.721, 11.313], [5.262, 4.935, 9.61], [1.482, 5.92, 11.284], [9.56, 9.828, 8.167], [7.002, 10.402, 9.744], [1.297, 8.131, 5.255], [8.585, 6.075, 10.071], [4.301, 0.638, 9.582], [8.597, 4.931, 5.555], [7.739, 9.153, 11.874], [7.681, 2.436, 9.402], [2.796, 2.378, 14.123], [0.085, 3.268, 6.167], [7.806, 5.822, 12.49], [5.689, 5.998, 10.805], [8.351, 9.051, 7.412], [9.152, 0.88, 7.997], [5.559, 10.349, 6.788], [3.802, 2.268, 12.736], [10.465, 5.823, 11.898], [2.138, 6.81, 7.431], [2.026, 9.883, 9.972], [9.47, 9.439, 9.746], [5.77, 10.346, 13.145], [2.398, 4.76, 11.948], [9.245, 4.48, 8.139], [2.243, 1.184, 7.822], [7.773, 6.522, 7.506], [8.987, 5.339, 11.47], [5.249, 4.176, 14.496], [9.147, 3.828, 6.631], [1.614, 5.299, 5.373], [8.035, 2.428, 10.966], [8.038, 7.598, 5.17], [1.598, 0.23, 5.42], [6.657, 4.666, 8.766], [1.607, 3.85, 6.177], [4.051, 5.562, 8.689], [10.165, 6.702, 6.535], [6.602, 9.758, 5.649], [6.116, 9.088, 12.193], [1.216, 6.734, 6.096], [1.354, 1.814, 13.434], [7.21, 3.351, 17.936], [5.426, 9.964, 9.513], [2.69, 1.112, 6.252], [6.231, 6.168, 12.311], [2.024, 7.458, 11.36], [8.325, 10.101, 10.698], [5.251, 8.993, 10.804], [1.91, 9.087, 11.407], [8.066, 5.465, 8.687], [4.672, 3.603, 10.252], [8.838, 1.03, 11.28], [8.619, 6.443, 6.134], [5.19, 9.317, 8.02], [2.451, 5.576, 8.444], [8.099, 9.102, 5.8], [5.583, 3.842, 22.013], [4.113, 7.342, 23.4], [2.818, 2.095, 23.775], [7.757, 7.407, 18.254], [5.26, 9.092, 23.826], [9.738, 4.707, 18.947], [5.505, 7.195, 17.349], [8.113, 3.843, 21.823], [1.806, 3.537, 18.096], [6.7, 5.592, 22.304], [1.449, 2.095, 22.3], [1.612, 2.057, 20.127], [2.025, 5.606, 20.15], [2.22, 8.814, 15.26], [1.45, 9.094, 22.298], [0.592, 1.779, 18.346], [0.011, 2.092, 23.827], [5.481, 2.354, 18.636], [0.782, 5.464, 16.15], [2.818, 9.097, 23.773], [2.817, 5.598, 23.774], [4.113, 0.342, 23.403], [8.3, 3.608, 19.755], [0.01, 0.23, 15.088], [6.632, 5.614, 17.835], [0.47, 7.4, 18.523], [4.584, 4.309, 18.67], [4.996, 0.337, 18.676], [10.342, 2.258, 14.859], [2.863, 7.344, 21.816], [4.766, 2.161, 16.805], [5.258, 5.591, 23.826], [6.101, 2.788, 14.365], [8.068, 5.595, 23.779], [4.658, 9.498, 16.565], [7.573, 3.289, 15.796], [0.333, 3.844, 22.014], [8.264, 1.33, 15.595], [0.334, 7.344, 22.013], [0.012, 9.094, 23.826], [9.364, 7.343, 23.406], [3.208, 0.942, 14.871], [6.959, 1.988, 20.145], [8.334, 0.163, 19.684], [2.349, 0.652, 17.92], [2.305, 7.485, 19.388], [4.112, 3.841, 23.404], [8.113, 0.344, 21.821], [1.734, 9.247, 20.196], [8.069, 2.096, 23.78], [8.115, 7.342, 21.821], [1.706, 10.157, 13.852], [7.046, 5.283, 19.85], [6.7, 2.094, 22.306], [6.785, 9.285, 20.188], [9.485, 9.156, 20.059], [8.968, 3.557, 14.444], [2.863, 0.344, 21.817], [5.585, 0.344, 22.014], [9.366, 0.342, 23.404], [0.334, 0.344, 22.01], [1.448, 5.595, 22.3], [5.852, 8.947, 18.453], [5.26, 2.093, 23.83], [6.701, 9.093, 22.303], [3.236, 0.166, 19.749], [5.587, 7.343, 22.012], [9.363, 3.843, 23.407], [8.069, 9.096, 23.778], [2.955, 3.787, 19.783], [2.86, 3.844, 21.819], [0.01, 5.594, 23.828], [3.863, 7.776, 15.816], [3.769, 0.661, 16.625], [9.92, 0.16, 17.815], [2.56, 4.608, 16.504], [4.02, 8.681, 19.346], [8.237, 5.181, 16.567], [5.575, 1.615, 12.88], [3.667, 3.815, 14.578], [9.502, 1.913, 19.625], [10.039, 2.85, 16.857], [3.162, 3.269, 11.172], [2.858, 6.979, 17.412], [4.097, 2.129, 20.079], [8.842, 10.019, 16.25], [6.689, 2.465, 11.807], [7.388, 10.292, 17.833], [9.296, 7.189, 19.663], [1.721, 2.982, 15.418], [5.384, 5.201, 13.298], [5.86, 4.72, 15.9], [9.935, 4.777, 17.138], [5.9, 7.652, 12.927]]}, "structure_after_r2SCAN": {"cell_angstrom": [10.5, 10.5, 29.0], "elements": "O O O O O O O O O Si O O Si Si O Si Si Si O O O O O O O Si O O O O O Si O O O O O O O O O O Si Si Si O Si O O O Si O O O Si Si O O Si Si Si O Si O Si Si O O Si O Si Si O Hf O O O O O O O Hf Hf O O O Hf Hf O Hf O O O Hf Hf O Hf O O O Hf O O O O O O Hf O O O O Hf O O Hf O Hf Hf O O O O Hf O Hf O O O O O Hf O Hf Hf O Hf Hf O Hf O Hf O O Po Ga O Po O O Ga O O O Ga O O Po O O Po O O O Ga O", "tags": "1001000100101011101011011101100011011110001100100000001011101111101100002221211212211121211222111111121212112122211111221221121112222212212221221111111111111111111111", "positions_angstrom": [[2.147, 2.029, 10.321], [7.977, 2.748, 6.797], [0.426, 9.484, 7.379], [2.971, 9.643, 12.5], [2.584, 2.646, 5.669], [4.185, 0.449, 6.13], [9.515, 9.741, 5.192], [1.47, 5.623, 9.707], [2.039, 4.202, 7.696], [7.746, 1.691, 7.992], [0.542, 9.466, 12.302], [6.371, 1.012, 7.536], [2.649, 0.819, 9.396], [0.568, 9.525, 5.753], [8.93, 3.713, 11.33], [5.259, 4.929, 9.604], [1.454, 5.915, 11.29], [9.56, 9.828, 8.167], [6.964, 10.408, 9.761], [1.297, 8.131, 5.255], [8.567, 6.071, 10.083], [4.283, 0.643, 9.591], [8.597, 4.931, 5.555], [7.698, 9.094, 11.823], [7.659, 2.423, 9.415], [2.743, 2.346, 14.125], [0.085, 3.268, 6.167], [7.779, 5.812, 12.508], [5.675, 5.985, 10.817], [8.351, 9.051, 7.412], [9.152, 0.88, 7.997], [5.559, 10.349, 6.788], [3.75, 2.26, 12.746], [10.436, 5.816, 11.906], [2.138, 6.81, 7.431], [2.018, 9.88, 9.973], [9.454, 9.445, 9.747], [5.754, 10.338, 13.116], [2.364, 4.758, 11.976], [9.245, 4.48, 8.139], [2.243, 1.184, 7.822], [7.773, 6.522, 7.506], [8.956, 5.332, 11.476], [5.144, 4.167, 14.503], [9.147, 3.828, 6.631], [1.614, 5.299, 5.373], [8.005, 2.418, 10.977], [8.038, 7.598, 5.17], [1.598, 0.23, 5.42], [6.657, 4.666, 8.766], [1.607, 3.85, 6.177], [4.051, 5.562, 8.689], [10.165, 6.702, 6.535], [6.602, 9.758, 5.649], [6.083, 9.067, 12.167], [1.216, 6.734, 6.096], [1.281, 1.832, 13.446], [7.066, 3.311, 17.969], [5.398, 9.962, 9.51], [2.69, 1.112, 6.252], [6.202, 6.156, 12.322], [1.99, 7.455, 11.393], [8.292, 10.086, 10.687], [5.203, 8.977, 10.792], [1.877, 9.084, 11.397], [8.066, 5.465, 8.687], [4.655, 3.611, 10.276], [8.782, 1.009, 11.317], [8.619, 6.443, 6.134], [5.19, 9.317, 8.02], [2.451, 5.576, 8.444], [8.099, 9.102, 5.8], [5.454, 3.785, 22.057], [3.984, 7.286, 23.444], [2.689, 2.038, 23.819], [7.628, 7.351, 18.308], [5.131, 9.035, 23.87], [9.574, 4.678, 18.977], [5.341, 7.146, 17.394], [7.984, 3.787, 21.867], [1.7, 3.512, 18.152], [6.571, 5.535, 22.348], [1.32, 2.038, 22.344], [1.482, 2.014, 20.178], [1.902, 5.562, 20.186], [2.072, 8.802, 15.279], [1.321, 9.037, 22.342], [0.47, 1.764, 18.4], [-0.118, 2.035, 23.871], [5.336, 2.315, 18.666], [0.698, 5.375, 16.157], [2.69, 9.04, 23.817], [2.688, 5.541, 23.818], [3.984, 0.285, 23.447], [8.154, 3.559, 19.793], [-0.091, 0.238, 15.116], [6.489, 5.59, 17.87], [0.3, 7.322, 18.596], [4.463, 4.286, 18.731], [4.86, 0.302, 18.699], [10.272, 2.258, 14.877], [2.734, 7.287, 21.86], [4.505, 2.187, 16.878], [5.129, 5.534, 23.87], [5.98, 2.763, 14.407], [7.939, 5.538, 23.823], [4.492, 9.463, 16.598], [7.465, 3.271, 15.815], [0.204, 3.788, 22.058], [8.123, 1.316, 15.672], [0.205, 7.288, 22.057], [-0.117, 9.037, 23.87], [9.235, 7.287, 23.45], [3.154, 0.901, 14.852], [6.821, 1.94, 20.182], [8.203, 0.113, 19.727], [2.206, 0.613, 17.958], [2.149, 7.434, 19.39], [3.983, 3.784, 23.448], [7.984, 0.287, 21.865], [1.599, 9.194, 20.231], [7.941, 2.039, 23.824], [7.986, 7.286, 21.865], [1.598, 10.147, 13.831], [6.913, 5.235, 19.9], [6.572, 2.037, 22.35], [6.64, 9.236, 20.224], [9.332, 9.1, 20.123], [8.876, 3.54, 14.488], [2.734, 0.287, 21.861], [5.456, 0.287, 22.058], [9.237, 0.285, 23.448], [0.206, 0.287, 22.054], [1.32, 5.538, 22.344], [5.707, 8.908, 18.48], [5.131, 2.036, 23.874], [6.572, 9.036, 22.347], [3.099, 0.116, 19.784], [5.458, 7.286, 22.056], [9.234, 3.786, 23.451], [7.94, 9.039, 23.822], [2.842, 3.752, 19.832], [2.732, 3.787, 21.863], [-0.118, 5.537, 23.872], [3.687, 7.772, 15.845], [3.604, 0.632, 16.639], [9.831, 0.115, 17.885], [2.448, 4.507, 16.541], [3.876, 8.648, 19.376], [8.119, 5.154, 16.611], [5.525, 1.604, 12.854], [3.546, 3.832, 14.575], [9.366, 1.88, 19.666], [9.951, 2.83, 16.888], [3.124, 3.281, 11.159], [2.703, 6.95, 17.426], [3.965, 2.08, 20.114], [8.761, 10.038, 16.311], [6.673, 2.492, 11.85], [7.278, 10.228, 17.87], [9.127, 7.142, 19.722], [1.678, 2.869, 15.507], [5.35, 5.19, 13.32], [5.722, 4.704, 15.93], [9.829, 4.766, 17.168], [5.867, 7.642, 12.931]]}, "run_times": ["melt and quench of 2 cells with the learned potential PET-MAD, 64 runs (166 atoms): 2,006 to 6,921 s each on 4 vCPUs (AMD EPYC, Intel Xeon).", "r²SCAN relaxation, 128 runs (166 atoms): 451 to 1,874 s each on 16 vCPUs (AMD EPYC, Intel Xeon).", "HSE06 single point, 4 runs (166 atoms): 658 to 1,834 s each on 16 vCPUs (AMD EPYC, Intel Xeon)."]}